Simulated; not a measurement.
{"formula": "LaV(PO4)2", "space_group": "C2/m", "property": "altermagnetism and spin splitting", "method": {"name": "r²SCAN+U (U = 1 eV on V)", "program": "dft", "known_error": "Its classing of a given order agreed with a second analysis for all 137 antiferromagnets in our tests, so it is as sure as the calculated order and structure."}, "notes": ["The remaining notes are on the crystal's structure and ground state.", "In our tests on oxides, the gap in r²SCAN with a U missed measured ones by 0.5 eV on average, and was about as often too wide as too narrow.", "r²SCAN+U can choose the wrong magnetic order, or give one to a crystal that really has none.", "With a U, an order of the d orbitals can distort a crystal far more than it really does."], "structure": {"cell": {"a": 8.865, "b": 5.116, "c": 6.794, "beta": 90.98}, "sites": [["La", "2a", 0, 0, 0], ["V", "2c", 0, 0, 0.5], ["P", "4i", 0.3337, 0, 0.2365], ["O", "4i", 0.1713, 0, 0.3073], ["O", "4i", 0.3324, 0, 0.0118], ["O", "8j", 0.0816, 0.2548, 0.6919]], "relaxed_in": "r²SCAN+U (U = 1 eV on V)", "starting_structure": "a calculated one from the Alexandria database"}, "values": {"is_altermagnet": false, "largest_spin_moment_within_a_sphere_μB": 1.53}, "ground_state": {"method": "r²SCAN+U", "program": "dft", "energy_above_hull_meV_per_atom": 44, "magnetic_order": "antiferromagnetic"}, "notes_on_the_results": {"notes": ["In the calculated order, spins are opposed in 2/3 of the V–V pairs at 5.12 Å and in all at 6.79 Å. The real crystal's pattern can be another.", "It isn't an altermagnet, since a translation takes one spin's atoms to the other's, which makes the two spins' bands the same at every k-point. None of the orders that were searched is one.", "The remaining notes are on the crystal's structure and ground state.", "The crystal's relaxation began in space group P-3m1 with 12 atoms in the primitive cell, and didn't keep that symmetry."]}}